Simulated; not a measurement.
{"formula": "TiV2", "space_group": "P6_3/mmc", "property": "magnetic moments under pressure", "method": {"name": "r²SCAN, from cells of slightly less and more volume with the shape and atoms relaxed, at 0 K", "program": "dft", "known_error": "In our tests of r²SCAN on three strongly magnetic metals, the net moment's fall with pressure was within 12% of the measured one in two of them, but three times too small in YFe₂, and in 29 crystals whose d ln m/d ln V was 1 or more, another meta-GGA found no magnetic order in half, and typically differed by a factor of two in the rest."}, "notes": ["The remaining notes are on the crystal's structure and ground state.", "r²SCAN can give a metal moments that are too large, or that the real one lacks, and can choose the wrong order."], "caution": "Some of these results are doubtful; see the notes after them.", "structure": {"cell": {"a": 5.122, "c": 7.87}, "sites": [["Ti", "4f", "1/3", "2/3", 0.0638], ["V", "2a", 0, 0, 0], ["V", "6h", 0.8279, 0.6558, 0.25]], "relaxed_in": "r²SCAN", "starting_structure": "a calculated one from the Open Quantum Materials Database"}, "values": {"log_moment_slope_with_log_volume": null, "hydrostatic_bulk_modulus_GPa": 121}, "ground_state": {"method": "r²SCAN", "program": "dft", "energy_above_hull_meV_per_atom": 95, "magnetic_order": "ferromagnetic"}, "notes_on_the_results": {"notes": ["With 2% less and more volume (steps of 0.02 in ln V), and the shape and atoms relaxed, in the same magnetic order, the pressure changes by +2.78 and −2.05 GPa, which is a bulk modulus of 121 GPa. Each 1% of volume changes a by 0.41% and c by 0.19%.", "The integral of the spin density's size, which is 0.53 μB per atom, changes by −13.72% when squeezed and by +28.90% when stretched. Those make no single slope, as where the spin state changes. The squeezed side alone gives a d ln m/d ln V of 6.86 and the stretched side 14.45, and neither counts as a result.", "Its elastic constants give a hydrostatic bulk modulus of 130 GPa instead, so the modulus and any slopes are rough.", "The remaining notes are on the crystal's structure and ground state.", "The crystal lies 95 meV per atom above another structure of this formula, one from Alexandria in space group I4/mmm."]}, "run_times": {"this_property": ["r²SCAN relaxation in a fixed cell, 7 runs (12 atoms, 700 k-points, spin-polarised): from 34 s (3 steps) to 98 s (4 steps) on 16 vCPUs (Intel Xeon), summing to 6.9 min."]}}